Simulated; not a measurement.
{"material": "amorphous SiO₂/largely crystalline HfO₂ with an oxide layer of 75% Sc and 25% Ba", "family": "dipole layers between amorphous silica and largely crystalline hafnia", "design": {"dopant": "Ba", "codopant": "Sc", "share": 75}, "added_cations_1e14_per_cm2": {"Ba": 1.81, "Sc": 5.44}, "method": "Learned potentials made this structure. NEP89 quenched the two films, and PET-MAD relaxed them, and then, with every mass set to 25 u, melted the middle of the stack at 5000 K, held it at 3200 K for 4.5 ps, cooled it to 1400 K in 9 ps and then to 100 K, and relaxed it. r²SCAN at 500 eV (PAW, Γ point, dipole correction) then relaxed it for up to 12 steps, towards 0.12 eV/Å. Atoms tagged 0 stayed where the potentials put them, and those tagged 2 moved as one body. The undoped stacks' and crystalline oxides' values were calculated beforehand in the DFT code, with the same PAW files. A threshold shift is the vacuum step of a blank, which is the same stack with a layer of HfO₂, less this stack's.", "check_against_measurements": "This method missed its check: for six elements, differences between mean shifts were 0.32 V off, where 0.25 was allowed and predicting no change gives 0.44. That supports a large change's direction, and not its size. The other quantities are unchecked. No measured shift was compared for Ba. Measured with Sc alone, in other stacks: −0.05 V for a whole film of its oxide, with fixed charge taken out (Adachi et al., ECS Transactions 11(4), 157, 2007).", "limits": "There is no silicon channel, gate metal or fixed charge, and the layer was put at the interface by hand. The potentials have no explicit long-range electrostatics. PET-MAD's energies favour large dipoles more than r²SCAN's do, so it probably exaggerates differences between layers. The slab's free faces can set its gap. The melt's height is fixed by an assumed volume for each oxide, which the added thickness mostly repeats.", "note": "This is one small glass. Its step scatters from glass to glass by 0.6 to 1.2 V, depending on the layer, so only the mean of many is a prediction. A state's shares are as the DFT code divides it among the atoms, and another division would give other shares.", "zero_of_the_shifts": "The blank only adds HfO₂ to HfO₂, which should shift nothing, yet its vacuum step lies 0.26 ± 0.05 V from that of the stack with no layer, for an unknown cause. So the zero of these shifts is unsure by about that much, and those from the blank were mostly more negative than the measured ones.", "threshold_shift_of_all_cells_V": {"mean": -0.555, "standard_error": 0.081, "cells": 128, "mean_from_the_stack_with_no_layer": -0.291}, "r2SCAN": {"vacuum_step_hafnia_less_silica_eV": -3.061, "slab_gap_eV": 2.19, "highest_filled_state_shares": {"O": 0.93, "Si": 0.03, "Hf": 0.0, "Sc": 0.0, "Ba": 0.04}, "lowest_empty_state_shares": {"O": 0.27, "Si": 0.01, "Hf": 0.09, "Sc": 0.62, "Ba": 0.0}, "threshold_shift_V": 1.381, "largest_force_left_eV_per_angstrom": 0.512, "dopants": {"Ba": {"effective_coordination_number": 4.81, "oxygen_bond_angstrom": 2.698, "share_of_its_oxygens_on_Si": 0.82, "share_of_its_oxygens_on_Hf": 0.18}, "Sc": {"effective_coordination_number": 4.93, "oxygen_bond_angstrom": 2.077, "share_of_its_oxygens_on_Si": 0.44, "share_of_its_oxygens_on_Hf": 0.63}}, "Si_O_Si_bridges": 40, "oxygens_on_one_Si": 16, "O_O_bonds": 0}, "structure_from_the_learned_potentials": {"cell_angstrom": [10.5, 10.5, 29.0], "elements": "O O Si O O Si O Si Si O O O Si O O O O O O O O O O Si O O O O O Si Si O Si Si O O O O Si O O O O Si Si O Si Si Si O O Si Si O Si O O O Si O O O Si O Si O O Si O O O Si O O Hf O O O Hf O Hf O O O O O O Hf O O Hf O O O O O Hf O Hf O Hf O Hf O Hf Hf O Hf Hf Hf O Hf O O Hf O O Hf O Hf O Hf O O O O O O O O Hf Hf O Hf O O O O Hf O Hf O O O Sc Sc O O O Sc Sc O O O O O Sc O O Ba Sc Ba O", "tags": "1011100100000111101111000110011001011110001000101000001011010010000110101212212112111221121111211222112222122221212121221122122111121112222112121111111111111111111", "positions_angstrom": [[6.709, 6.88, 11.203], [4.267, 9.809, 8.785], [2.475, 1.468, 11.769], [9.713, 2.395, 14.287], [0.903, 1.46, 12.303], [1.011, 0.326, 6.737], [6.202, 9.382, 6.864], [8.614, 9.112, 13.007], [4.406, 6.244, 7.206], [1.91, 1.123, 5.636], [3.037, 5.492, 7.597], [6.726, 3.792, 5.176], [10.164, 8.204, 6.625], [1.127, 6.469, 9.971], [9.669, 10.286, 13.474], [3.194, 0.144, 12.462], [8.205, 2.994, 11.735], [7.624, 4.59, 7.595], [2.336, 9.17, 10.443], [7.505, 9.084, 14.269], [3.248, 2.741, 12.325], [2.627, 1.183, 10.155], [8.337, 10.475, 7.855], [10.288, 6.881, 9.166], [7.386, 8.302, 8.903], [1.958, 4.051, 9.361], [8.138, 9.098, 11.487], [5.408, 3.419, 7.458], [9.9, 5.67, 8.16], [3.022, 9.083, 11.929], [8.193, 7.691, 14.897], [10.489, 1.35, 7.443], [3.357, 1.663, 6.162], [1.948, 5.172, 10.551], [8.288, 2.269, 6.523], [1.226, 4.565, 11.869], [3.395, 5.604, 11.146], [0.701, 2.039, 17.781], [7.728, 7.833, 10.439], [9.252, 4.658, 5.672], [2.946, 2.609, 7.444], [0.332, 9.541, 6.011], [4.44, 8.384, 11.938], [2.288, 4.052, 7.772], [7.985, 3.82, 6.204], [8.599, 2.178, 9.159], [7.524, 2.488, 10.375], [4.647, 9.438, 7.243], [2.782, 10.269, 9.329], [0.233, 6.815, 5.99], [1.908, 10.267, 7.962], [6.268, 4.406, 8.448], [8.918, 1.454, 7.761], [4.84, 5.424, 5.84], [2.251, 7.284, 14.145], [10.433, 8.205, 8.239], [1.957, 8.336, 12.922], [6.578, 3.81, 9.88], [7.622, 9.087, 7.518], [9.153, 7.019, 10.315], [4.16, 0.255, 6.39], [5.475, 5.844, 8.415], [0.069, 1.195, 13.64], [4.175, 7.852, 6.996], [10.364, 5.351, 6.628], [8.543, 8.26, 6.465], [1.026, 4.237, 6.771], [3.294, 9.18, 16.334], [3.706, 6.563, 13.955], [4.233, 2.712, 5.246], [6.52, 1.293, 10.672], [5.255, 3.833, 5.862], [9.222, 7.653, 13.559], [6.732, 0.722, 23.763], [7.01, 2.554, 19.67], [6.735, 4.222, 23.773], [1.481, 0.72, 23.764], [2.992, 9.271, 17.968], [2.776, 9.463, 23.395], [5.685, 2.41, 18.162], [6.883, 5.836, 19.746], [9.502, 2.47, 22.004], [5.579, 4.215, 20.096], [8.631, 2.676, 17.929], [9.112, 0.433, 16.424], [9.174, 7.722, 23.816], [6.78, 5.969, 21.812], [4.451, 7.625, 18.398], [8.433, 6.276, 18.578], [6.777, 9.472, 21.806], [1.777, 9.389, 19.678], [0.378, 0.658, 20.075], [5.934, 7.731, 20.076], [8.562, 9.153, 18.791], [6.781, 2.479, 21.81], [0.35, 7.86, 20.031], [9.6, 0.666, 18.411], [1.529, 5.966, 21.812], [2.779, 2.466, 23.397], [6.733, 7.723, 23.765], [1.76, 2.452, 19.616], [8.111, 4.206, 20.004], [8.028, 9.469, 23.39], [4.249, 9.465, 22.004], [0.115, 0.72, 22.29], [8.029, 2.468, 23.394], [7.051, 3.392, 15.165], [8.029, 5.969, 23.397], [2.778, 5.964, 23.399], [0.114, 7.719, 22.291], [3.922, 7.716, 23.822], [5.832, 4.945, 15.048], [3.927, 4.214, 23.824], [3.038, 7.817, 19.967], [5.363, 7.716, 22.294], [0.439, 5.928, 18.163], [4.251, 5.967, 22.011], [2.11, 1.935, 16.17], [1.481, 7.716, 23.767], [0.118, 4.22, 22.294], [2.88, 4.107, 19.757], [4.435, 0.797, 18.413], [9.173, 0.717, 23.815], [9.5, 9.47, 21.998], [5.173, 4.648, 13.264], [3.921, 0.711, 23.817], [1.531, 2.476, 21.81], [3.228, 6.037, 18.159], [5.718, 5.946, 18.142], [8.111, 0.873, 19.778], [6.905, 9.639, 19.743], [5.368, 4.219, 22.298], [1.261, 6.048, 14.219], [4.332, 4.297, 18.25], [3.174, 2.448, 17.878], [4.254, 2.469, 22.01], [1.527, 9.467, 21.808], [9.177, 4.217, 23.817], [5.363, 0.717, 22.292], [5.609, 0.803, 20.173], [9.835, 7.627, 18.216], [1.484, 4.219, 23.772], [0.347, 3.991, 20.1], [9.501, 5.969, 22.008], [10.479, 9.603, 15.751], [9.589, 4.44, 18.671], [2.056, 8.498, 15.458], [7.255, 6.432, 15.071], [2.22, 3.303, 14.925], [1.88, 5.951, 19.666], [4.911, 6.488, 12.042], [3.552, 0.324, 16.174], [0.436, 9.503, 17.799], [4.48, 8.114, 16.383], [2.929, 0.688, 19.762], [5.595, 9.62, 18.252], [8.488, 2.318, 15.869], [9.224, 7.972, 16.157], [4.499, 4.324, 16.287], [9.372, 4.929, 12.65], [2.71, 4.549, 13.332], [5.687, 1.832, 12.814], [1.019, 0.664, 14.923]]}, "structure_after_r2SCAN": {"cell_angstrom": [10.5, 10.5, 29.0], "elements": "O O Si O O Si O Si Si O O O Si O O O O O O O O O O Si O O O O O Si Si O Si Si O O O O Si O O O O Si Si O Si Si Si O O Si Si O Si O O O Si O O O Si O Si O O Si O O O Si O O Hf O O O Hf O Hf O O O O O O Hf O O Hf O O O O O Hf O Hf O Hf O Hf O Hf Hf O Hf Hf Hf O Hf O O Hf O O Hf O Hf O Hf O O O O O O O O Hf Hf O Hf O O O O Hf O Hf O O O Sc Sc O O O Sc Sc O O O O O Sc O O Ba Sc Ba O", "tags": "1011100100000111101111000110011001011110001000101000001011010010000110101212212112111221121111211222112222122221212121221122122111121112222112121111111111111111111", "positions_angstrom": [[6.726, 6.747, 11.13], [4.267, 9.809, 8.785], [2.473, 1.355, 11.714], [9.663, 2.103, 14.045], [0.866, 1.282, 12.068], [1.011, 0.326, 6.737], [6.202, 9.382, 6.864], [8.628, 8.925, 12.869], [4.406, 6.244, 7.206], [1.91, 1.123, 5.636], [3.037, 5.492, 7.597], [6.726, 3.792, 5.176], [10.164, 8.204, 6.625], [1.125, 6.461, 9.962], [9.785, 10.007, 13.29], [3.186, 0.012, 12.392], [7.952, 2.525, 11.721], [7.624, 4.59, 7.595], [2.312, 9.132, 10.359], [7.619, 8.868, 14.204], [3.141, 2.622, 12.422], [2.709, 1.169, 10.116], [8.337, 10.475, 7.855], [10.288, 6.881, 9.166], [7.386, 8.302, 8.903], [1.861, 3.996, 9.329], [8.007, 9.075, 11.415], [5.408, 3.419, 7.458], [9.9, 5.67, 8.16], [3.01, 8.959, 11.817], [8.342, 7.433, 14.693], [10.489, 1.35, 7.443], [3.357, 1.663, 6.162], [1.791, 5.079, 10.529], [8.288, 2.269, 6.523], [0.913, 4.474, 11.76], [3.231, 5.362, 11.215], [0.899, 1.693, 17.429], [7.682, 7.78, 10.392], [9.252, 4.658, 5.672], [2.946, 2.609, 7.444], [0.332, 9.541, 6.011], [4.403, 8.21, 11.864], [2.288, 4.052, 7.772], [7.985, 3.82, 6.204], [8.599, 2.178, 9.159], [7.36, 2.31, 10.236], [4.647, 9.438, 7.243], [2.796, 10.258, 9.293], [0.233, 6.815, 5.99], [1.908, 10.267, 7.962], [6.268, 4.406, 8.448], [8.918, 1.454, 7.761], [4.84, 5.424, 5.84], [2.248, 7.106, 13.942], [10.433, 8.205, 8.239], [1.92, 8.172, 12.75], [6.639, 3.828, 9.888], [7.622, 9.087, 7.518], [9.139, 7.01, 10.299], [4.16, 0.255, 6.39], [5.475, 5.844, 8.415], [0.087, 0.97, 13.418], [4.175, 7.852, 6.996], [10.364, 5.351, 6.628], [8.543, 8.26, 6.465], [1.026, 4.237, 6.771], [3.56, 8.964, 15.929], [3.614, 6.246, 13.736], [4.233, 2.712, 5.246], [6.206, 1.235, 10.291], [5.255, 3.833, 5.862], [9.2, 7.413, 13.251], [6.95, 0.364, 23.313], [7.224, 2.201, 19.207], [6.953, 3.863, 23.323], [1.699, 0.362, 23.314], [3.305, 9.034, 17.573], [2.994, 9.104, 22.944], [5.917, 2.031, 17.686], [7.066, 5.469, 19.266], [9.72, 2.112, 21.554], [5.776, 3.855, 19.636], [8.812, 2.304, 17.588], [9.3, 0.071, 16.109], [9.391, 7.364, 23.366], [6.998, 5.61, 21.361], [4.67, 7.28, 17.921], [8.659, 5.952, 18.192], [6.995, 9.113, 21.356], [2.003, 9.069, 19.239], [0.599, 0.314, 19.688], [6.126, 7.356, 19.597], [8.814, 8.797, 18.43], [6.999, 2.12, 21.359], [0.597, 7.488, 19.628], [9.807, 0.305, 18.051], [1.747, 5.608, 21.361], [2.997, 2.107, 22.947], [6.951, 7.365, 23.315], [1.977, 2.105, 19.215], [8.303, 3.871, 19.559], [8.246, 9.11, 22.94], [4.467, 9.106, 21.554], [0.333, 0.361, 21.84], [8.247, 2.11, 22.944], [7.114, 3.13, 14.978], [8.247, 5.61, 22.946], [2.995, 5.605, 22.949], [0.332, 7.36, 21.84], [4.14, 7.358, 23.371], [5.998, 4.729, 14.884], [4.145, 3.856, 23.373], [3.268, 7.483, 19.487], [5.581, 7.358, 21.844], [0.665, 5.577, 17.75], [4.469, 5.608, 21.561], [2.253, 1.744, 15.828], [1.698, 7.357, 23.316], [0.336, 3.861, 21.844], [3.071, 3.795, 19.327], [4.64, 0.434, 17.985], [9.391, 0.358, 23.365], [9.718, 9.112, 21.548], [5.736, 4.696, 13.007], [4.139, 0.352, 23.367], [1.749, 2.117, 21.36], [3.456, 5.704, 17.703], [5.949, 5.535, 17.585], [8.302, 0.507, 19.387], [7.121, 9.278, 19.291], [5.586, 3.86, 21.848], [1.141, 5.999, 14.154], [4.492, 3.928, 17.793], [3.376, 2.089, 17.546], [4.472, 2.11, 21.56], [1.745, 9.108, 21.357], [9.395, 3.859, 23.367], [5.581, 0.358, 21.841], [5.811, 0.443, 19.731], [10.073, 7.276, 17.82], [1.702, 3.86, 23.322], [0.54, 3.634, 19.678], [9.719, 5.61, 21.557], [10.717, 9.321, 15.398], [9.805, 4.096, 18.237], [2.224, 8.314, 15.21], [7.452, 6.175, 14.993], [1.842, 3.268, 14.87], [2.099, 5.638, 19.225], [4.869, 6.272, 11.913], [3.812, 0.081, 15.753], [0.698, 9.176, 17.462], [4.687, 7.824, 15.929], [3.148, 0.339, 19.386], [5.866, 9.29, 17.779], [8.479, 1.921, 15.58], [9.496, 7.692, 15.833], [4.488, 3.848, 15.823], [8.787, 4.805, 12.089], [2.292, 4.446, 13.251], [5.65, 1.657, 12.615], [1.15, 0.48, 14.625]]}, "run_times": ["melt and quench of 2 cells with the learned potential PET-MAD, 64 runs (163 atoms): 2,089 to 5,390 s each on 4 vCPUs (AMD EPYC, Intel Xeon).", "r²SCAN relaxation, 128 runs (163 atoms): 116 to 1,160 s each on 16 vCPUs (AMD EPYC, Intel Xeon).", "HSE06 single point, 4 runs (163 atoms): 442 to 1,558 s each on 16 vCPUs (AMD EPYC, Intel Xeon)."]}